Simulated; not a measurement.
{"property": "hyperfine couplings of a paramagnetic defect, as ESR and ENDOR would see them", "host": "wurtzite AlN", "formula": "AlN", "defect": "Mg on a site of Al next to Mg on a site of Al", "symbol": "Mg_Al–Mg_Al", "charge": 0, "spin_S": "1", "method": "Every coupling is calculated by DFT, and not measured, in the plane-wave PAW program VASP 6.6.1 (a patched build), with the tensors as in Szász, Hornos, Marsman and Gali (Phys. Rev. B 88, 075202). Each is under its method's name: the screened hybrid HSE06; DD-PBE0, an unscreened hybrid with a share of 1/ε∞ = 0.236 of exact exchange (with ε∞ from r²SCAN in our DFT code); the meta-GGA r²SCAN; or the GGA PBEsol. With less exact exchange a trapped carrier tends to spread further. The cell has 160 sites, on r²SCAN's lattice from our DFT code, with the Γ point alone, a cutoff of 405 eV and the PAW files Al_GW, Mg_pv and N. The starting structure and the spin came from an earlier search over sites, shapes and spins, in r²SCAN and HSE06 in our DFT code. HSE06 relaxed it at that spin, aiming at forces under 0.05 eV/Å. Each method was then made self-consistent at that one structure and spin, from HSE06's orbitals. To show the one k-point's error, which is probably smaller in the hybrids, PBEsol was also run on a 2×2×2 Monkhorst–Pack mesh. The contact term includes VASP's perturbative term for the core's polarisation at N, which VASP finds with a GGA's potential in every method. It leaves out the frozen core's polarisation at Al and Mg. No zero-field splitting is given, since this method can't give one for spins on heavier atoms or on separate anions. The calculation is scalar-relativistic, with no spin–orbit coupling, and so has no g shift and no orbital term. It has no vibrations either. Nuclear spins, moments and abundances are from EasySpin's table, after Stone (IAEA INDC(NDS)-0658 and 0650).", "lab_check": "For nuclei other than transition-metal guests' own, the method passed its check against 73 measured couplings of 45 centres: HSE06's median error in a coupling's size was 7%, with 65 within 30%. DD-PBE0's was 7%, r²SCAN's 10% and PBEsol's 19%. HSE06's median error in 16 measured quadrupole couplings' sizes was 8%, and 58 of 71 centres had the point group of their source's model. Signs weren't checked, and many of the measured values were read from abstracts or from others' tables. Another 8 measured centres have no finished calculation.", "known_error": "In tests in HSE06 on a few centres, the largest coupling of the atom with the most spin changed by up to 7% in a cell twice as large (5 centres, in SiC, AlN, Si₃N₄ and HfO₂), by up to 3% with a higher cutoff and finer grids (9 centres), and by under 1% when relaxed further (10). In the first two of those tests, weaker couplings changed by up to 11% and 6%. All of those were at the Γ point. For five more centres in smaller cells of InGaZnO₄, In₂O₃ and ZnO, three of them at a mean-value point, the higher cutoff and finer grids changed none by over 4%. In narrower gaps the spin reaches further, and the errors are larger: for Se⁺ in Si, in PBEsol, 512 sites on a mesh changed the nearest Si's coupling by about 20%, and a weaker one by over a factor of two. Each PAW file was tested on a few small radicals or free ions, against all-electron X2C in PySCF in the same functional, with the coupling's operator by our own code. Each isotope below has VASP's error in a for the worst test with s-like spin, and for the worst with pure p or d spin, whose a comes from polarisation alone, where there was such a test. Those errors are percentages of the all-electron HSE06 value, and a positive one lies on the side away from zero. With p or d spin, much of r²SCAN's and PBEsol's difference from HSE06 in a is this error in the core's treatment, so b and the atoms' spins compare the functionals more fairly. The field gradients weren't tested in that way. Quadrupole couplings of B, Zn, Ga, Ge and In may be somewhat off. Searching 61 defects again, with three times the random moves, found a lower state at 7 of their 183 stable charges (4%).", "definitions": "Couplings are for H = S·A·I, with the state's whole spin S, and include the sign of the isotope's magnetic moment. The isotropic part a is the contact term. The axial part b is half of the dipolar principal value of largest size, so an axial tensor has a + 2b along its axis and a − b across it. At g = 2, 28.0 MHz splits a line by 1 mT. Vzz is the electric field gradient's principal value of largest size, and η is |Vxx − Vyy|/|Vzz|. In the methods other than HSE06, b and Vzz are from the principal values whose axes lie nearest to HSE06's. An atom's spin is the net spin, in electrons, of all the space that is nearer to it than to any other atom, so a vacancy's is shared among its neighbours. The parts by angular momentum are those within its PAW sphere, which misses much of a diffuse orbital and can take in some of a neighbour's. Places are in Å from the defect's middle. They and the axes are in the Cartesian frame of the primitive cell below. A small v is a vacancy.", "notes": ["The quadrupole coupling of Al may be somewhat too small, through its PAW file."], "structure_in_HSE06": {"in_words": "One Mg lies on a 4-fold site of Al, with 4 N at 1.97 to 2.29 Å. One Mg lies on a 4-fold site of Al, with 4 N at 1.99 to 2.19 Å. Those two atoms are 3.03 Å apart.", "atoms_as_element_x_y_z_spin": ["Mg -0.79 -0.46 1.21 0.03", "Mg 0.79 0.46 -1.21 0.02", "N -2.44 0.54 0.80 0.06", "N -0.76 -2.39 0.80 0.06", "N 2.46 -0.51 -1.68 0.05", "N -0.89 -0.52 -1.65 0.01", "N 0.80 2.40 -1.68 0.05", "N 0.95 0.55 0.98 0.72", "N -0.76 -0.44 3.49 0.67"]}, "spin_on_all_atoms_by_element": {"HSE06": {"Al": -0.01, "Mg": 0.05, "N": 1.96}, "DD-PBE0": {"Al": -0.01, "Mg": 0.05, "N": 1.96}, "r²SCAN": {"Al": -0.01, "Mg": 0.05, "N": 1.96}, "PBEsol": {"Al": 0.03, "Mg": 0.05, "N": 1.92}, "PBEsol on the mesh": {"Al": 0.04, "Mg": 0.05, "N": 1.92}}, "isotopes": {"²⁵Mg": {"I": "5/2", "γ/2π_MHz/T": -2.608, "Q_barn": 0.199, "natural_abundance_percent": 10.0, "tests_on_radicals": {"with s-like spin": {"all_electron_a_in_HSE06_MHz": -177, "VASP's_error_percent": {"HSE06": 0, "r²SCAN": -6, "PBEsol": 0}}, "VASP's_error_in_b_in_HSE06_percent": 1}}, "¹⁴N": {"I": "1", "γ/2π_MHz/T": 3.078, "Q_barn": 0.02044, "natural_abundance_percent": 99.632, "tests_on_radicals": {"with s-like spin": {"all_electron_a_in_HSE06_MHz": 127, "VASP's_error_percent": {"HSE06": 2, "r²SCAN": 13, "PBEsol": 5}}, "with pure p spin": {"all_electron_a_in_HSE06_MHz": 26.2, "VASP's_error_percent": {"HSE06": 6, "r²SCAN": 67, "PBEsol": 22}}, "VASP's_error_in_b_in_HSE06_percent": 3}}, "²⁷Al": {"I": "5/2", "γ/2π_MHz/T": 11.103, "Q_barn": 0.1466, "natural_abundance_percent": 100.0, "tests_on_radicals": {"with s-like spin": {"all_electron_a_in_HSE06_MHz": 640, "VASP's_error_percent": {"HSE06": -1, "r²SCAN": -5, "PBEsol": 0}}, "with pure p spin": {"all_electron_a_in_HSE06_MHz": -118, "VASP's_error_percent": {"HSE06": 4, "r²SCAN": 11, "PBEsol": -4}}, "VASP's_error_in_b_in_HSE06_percent": 0}}}, "about_the_shells": "No symmetry was imposed on the runs. The approximate point group has those of the crystal's operations that keep the nearby atoms within 0.07 Å (0.2 Å in a flexible network, if its bonds match), and the main spins and their couplings within 15%, in HSE06 or on a mesh if one was run. Spins and tensors are averaged over it, since the supercell and its k-point often have less symmetry than the defect. Where they split like nuclei by more than that, the group found is too low. A shell is the nuclei of one element that lie about as far from the defect's middle and whose principal values match within about 5% of the largest, by symmetry or by chance. Its values are their mean, and its place, neighbours and axis are those of one of them. Only the defect's own atoms, those with the most spin and the most strongly coupled are given, and none that lies nearly as close to the defect's image in the next cell. The values are for one frozen structure, whose spin can be gathered on fewer atoms than ESR finds. A real centre that hops or tunnels between like distortions shows their average, and one on another of the host's sites may differ.", "approximate_point_group": "Cs", "shells": [{"nucleus": "²⁵Mg", "count": 1, "role": "the defect's own", "place_Å": "-0.79 -0.46 1.21", "from_the_nearest_atom_with_the_most_spin_Å": 2.02, "neighbours": "4 N at 1.97 to 2.29 Å", "spin_on_each_atom": {"HSE06": 0.029, "DD-PBE0": 0.029, "r²SCAN": 0.026, "PBEsol": 0.029, "PBEsol on the mesh": 0.027}, "spin_in_its_sphere_in_HSE06": {"s": -0.005, "p": 0.007, "d": 0.006}, "isotropic_a_MHz": {"HSE06": 6.62, "DD-PBE0": 6.59, "r²SCAN": 5.49, "PBEsol": 3.63, "PBEsol on the mesh": 3.22}, "axial_b_MHz": {"HSE06": -0.85, "DD-PBE0": -0.84, "r²SCAN": -0.79, "PBEsol": -0.77, "PBEsol on the mesh": -0.58}, "principal_values_in_HSE06_MHz": [7.91, 7.03, 4.93], "axis_of_b_in_HSE06": "0.43 0.25 0.87", "quadrupole_coupling_eQVzz/h_MHz": {"HSE06": 23.0, "DD-PBE0": 22.8, "r²SCAN": 21.2, "PBEsol": 17.0, "PBEsol on the mesh": 18.6}, "η_in_HSE06": 0.44}, {"nucleus": "²⁵Mg", "count": 1, "role": "the defect's own", "place_Å": "0.79 0.46 -1.21", "from_the_nearest_atom_with_the_most_spin_Å": 2.19, "neighbours": "4 N at 1.99 to 2.19 Å", "spin_on_each_atom": {"HSE06": 0.024, "DD-PBE0": 0.024, "r²SCAN": 0.021, "PBEsol": 0.02, "PBEsol on the mesh": 0.022}, "spin_in_its_sphere_in_HSE06": {"s": -0.003, "p": 0.007, "d": 0.005}, "isotropic_a_MHz": {"HSE06": 3.79, "DD-PBE0": 3.8, "r²SCAN": 3.11, "PBEsol": 2.15, "PBEsol on the mesh": 2.16}, "axial_b_MHz": {"HSE06": -0.96, "DD-PBE0": -0.95, "r²SCAN": -0.85, "PBEsol": -0.61, "PBEsol on the mesh": -0.69}, "principal_values_in_HSE06_MHz": [4.77, 4.73, 1.88], "axis_of_b_in_HSE06": "-0.01 -0.01 1.00", "quadrupole_coupling_eQVzz/h_MHz": {"HSE06": 20.7, "DD-PBE0": 20.5, "r²SCAN": 19.3, "PBEsol": 15.5, "PBEsol on the mesh": 16.3}, "η_in_HSE06": 0.04}, {"nucleus": "¹⁴N", "count": 1, "role": "the one with the most spin in HSE06", "place_Å": "0.95 0.55 0.98", "neighbours": "2 Al at 1.87 Å and 2 Mg at 2.02 to 2.19 Å", "spin_on_each_atom": {"HSE06": 0.715, "DD-PBE0": 0.712, "r²SCAN": 0.651, "PBEsol": 0.533, "PBEsol on the mesh": 0.533}, "spin_in_its_sphere_in_HSE06": {"s": 0.015, "p": 0.461}, "isotropic_a_MHz": {"HSE06": 7.47, "DD-PBE0": 7.18, "r²SCAN": 16.8, "PBEsol": 5.29, "PBEsol on the mesh": 5.17}, "core's_part_of_a_in_HSE06_MHz": -16.4, "axial_b_MHz": {"HSE06": 16.5, "DD-PBE0": 16.4, "r²SCAN": 15.4, "PBEsol": 11.9, "PBEsol on the mesh": 12.1}, "principal_values_in_HSE06_MHz": [40.4, -9.22, -8.77], "axis_of_b_in_HSE06": "-0.25 -0.14 0.96", "quadrupole_coupling_eQVzz/h_MHz": {"HSE06": 5.92, "DD-PBE0": 5.91, "r²SCAN": 5.39, "PBEsol": 4.15, "PBEsol on the mesh": 4.24}, "η_in_HSE06": 0.16}, {"nucleus": "¹⁴N", "count": 1, "place_Å": "-0.76 -0.44 3.49", "from_the_nearest_atom_with_the_most_spin_Å": 3.2, "neighbours": "3 Al at 1.91 Å and 1 Mg at 2.29 Å", "spin_on_each_atom": {"HSE06": 0.666, "DD-PBE0": 0.663, "r²SCAN": 0.564, "PBEsol": 0.413, "PBEsol on the mesh": 0.45}, "spin_in_its_sphere_in_HSE06": {"s": 0.015, "p": 0.437}, "isotropic_a_MHz": {"HSE06": 8.42, "DD-PBE0": 8.1, "r²SCAN": 15.8, "PBEsol": 4.35, "PBEsol on the mesh": 4.93}, "core's_part_of_a_in_HSE06_MHz": -15.6, "axial_b_MHz": {"HSE06": 15.5, "DD-PBE0": 15.5, "r²SCAN": 13.4, "PBEsol": 8.95, "PBEsol on the mesh": 10.1}, "principal_values_in_HSE06_MHz": [39.5, -7.39, -6.83], "axis_of_b_in_HSE06": "0.01 0.01 1.00", "quadrupole_coupling_eQVzz/h_MHz": {"HSE06": 5.17, "DD-PBE0": 5.15, "r²SCAN": 4.26, "PBEsol": 2.77, "PBEsol on the mesh": 3.17}, "η_in_HSE06": 0.02}, {"nucleus": "²⁷Al", "count": 2, "place_Å": "2.45 -0.47 1.41", "from_the_nearest_atom_with_the_most_spin_Å": 1.87, "neighbours": "4 N at 1.86 to 1.90 Å", "spin_on_each_atom": {"HSE06": -0.004, "DD-PBE0": -0.004, "r²SCAN": -0.005, "PBEsol": 0.0, "PBEsol on the mesh": -0.001}, "spin_in_its_sphere_in_HSE06": {"s": -0.003, "p": -0.006, "d": 0.003}, "isotropic_a_MHz": {"HSE06": -13.5, "DD-PBE0": -13.4, "r²SCAN": -12.6, "PBEsol": -9.79, "PBEsol on the mesh": -9.83}, "axial_b_MHz": {"HSE06": 0.45, "DD-PBE0": 0.45, "r²SCAN": 0.28, "PBEsol": 0.29, "PBEsol on the mesh": 0.3}, "principal_values_in_HSE06_MHz": [-14.0, -13.8, -12.6], "axis_of_b_in_HSE06": "0.89 -0.45 0.09", "quadrupole_coupling_eQVzz/h_MHz": {"HSE06": 4.57, "DD-PBE0": 4.57, "r²SCAN": 4.28, "PBEsol": 4.01, "PBEsol on the mesh": 4.15}, "η_in_HSE06": 0.57}, {"nucleus": "²⁷Al", "count": 2, "place_Å": "-0.76 -2.31 3.90", "from_the_nearest_atom_with_the_most_spin_Å": 4.43, "neighbours": "4 N at 1.87 to 1.91 Å", "spin_on_each_atom": {"HSE06": -0.004, "DD-PBE0": -0.004, "r²SCAN": -0.004, "PBEsol": 0.0, "PBEsol on the mesh": 0.0}, "spin_in_its_sphere_in_HSE06": {"s": -0.003, "p": -0.004, "d": 0.003}, "isotropic_a_MHz": {"HSE06": -12.7, "DD-PBE0": -12.6, "r²SCAN": -11.1, "PBEsol": -7.41, "PBEsol on the mesh": -8.3}, "axial_b_MHz": {"HSE06": 0.58, "DD-PBE0": 0.58, "r²SCAN": 0.42, "PBEsol": 0.35, "PBEsol on the mesh": 0.39}, "principal_values_in_HSE06_MHz": [-13.5, -13.0, -11.5], "axis_of_b_in_HSE06": "0.06 0.96 -0.28", "quadrupole_coupling_eQVzz/h_MHz": {"HSE06": 5.5, "DD-PBE0": 5.49, "r²SCAN": 4.85, "PBEsol": 4.32, "PBEsol on the mesh": 4.48}, "η_in_HSE06": 0.49}, {"nucleus": "²⁷Al", "count": 1, "place_Å": "0.85 0.49 3.90", "from_the_nearest_atom_with_the_most_spin_Å": 2.93, "neighbours": "4 N at 1.87 to 1.91 Å", "spin_on_each_atom": {"HSE06": -0.005, "DD-PBE0": -0.005, "r²SCAN": -0.005, "PBEsol": 0.001, "PBEsol on the mesh": 0.0}, "spin_in_its_sphere_in_HSE06": {"s": -0.003, "p": -0.006, "d": 0.004}, "isotropic_a_MHz": {"HSE06": -11.1, "DD-PBE0": -10.9, "r²SCAN": -9.19, "PBEsol": -4.94, "PBEsol on the mesh": -4.82}, "axial_b_MHz": {"HSE06": 0.54, "DD-PBE0": 0.54, "r²SCAN": 0.42, "PBEsol": 0.5, "PBEsol on the mesh": 0.42}, "principal_values_in_HSE06_MHz": [-11.7, -11.6, -10.0], "axis_of_b_in_HSE06": "0.80 0.46 0.38", "quadrupole_coupling_eQVzz/h_MHz": {"HSE06": 5.03, "DD-PBE0": 5.03, "r²SCAN": 4.48, "PBEsol": 4.29, "PBEsol on the mesh": 4.17}, "η_in_HSE06": 0.33}, {"nucleus": "²⁷Al", "count": 1, "place_Å": "-0.76 -0.44 6.38", "from_the_nearest_atom_with_the_most_spin_Å": 5.76, "neighbours": "4 N at 1.89 to 1.90 Å", "spin_on_each_atom": {"HSE06": -0.004, "DD-PBE0": -0.004, "r²SCAN": -0.004, "PBEsol": -0.002, "PBEsol on the mesh": -0.002}, "spin_in_its_sphere_in_HSE06": {"s": 0.001, "p": -0.001, "d": -0.001}, "isotropic_a_MHz": {"HSE06": 4.29, "DD-PBE0": 4.33, "r²SCAN": 3.28, "PBEsol": 1.76, "PBEsol on the mesh": 2.81}, "axial_b_MHz": {"HSE06": 0.26, "DD-PBE0": 0.26, "r²SCAN": 0.23, "PBEsol": 0.19, "PBEsol on the mesh": 0.21}, "principal_values_in_HSE06_MHz": [4.8, 4.05, 4.0], "axis_of_b_in_HSE06": "-0.10 -0.06 0.99", "quadrupole_coupling_eQVzz/h_MHz": {"HSE06": 1.14, "DD-PBE0": 1.15, "r²SCAN": 1.32, "PBEsol": 1.51, "PBEsol on the mesh": 1.42}, "η_in_HSE06": 0.32}], "agreement_between_methods": {"about": "Each is against HSE06. The overlap is 1 − Σ|s − s′|/Σ(|s| + |s′|) over all atoms, and is 1 where their spins are the same. The counts and the mean are over the shells above that have a principal value of 5 MHz or more in HSE06, and the mean is of the changes' sizes, in the principal value whose axis lies nearest to that of HSE06's largest. DD-PBE0 has nearly HSE06's share of exact exchange in this host, so their agreement is little test.", "DD-PBE0": {"overlap_of_the_atoms'_spins": 1.0, "shells_with_the_same_sign_of_a": "6 of 6", "same_strongest_shell": true, "mean_change_in_the_largest_principal_value_percent": 1}, "r²SCAN": {"overlap_of_the_atoms'_spins": 0.91, "shells_with_the_same_sign_of_a": "6 of 6", "same_strongest_shell": true, "mean_change_in_the_largest_principal_value_percent": 13}, "PBEsol": {"overlap_of_the_atoms'_spins": 0.77, "shells_with_the_same_sign_of_a": "6 of 6", "same_strongest_shell": true, "mean_change_in_the_largest_principal_value_percent": 39}}, "host_crystal": {"space_group": "P6_3mc", "primitive_cell_Å": ["3.1071 0.0000 0.0000", "-1.5536 2.6908 0.0000", "0.0000 0.0000 4.9789"], "supercell_matrix": [[-4, 0, 0], [1, -2, 2], [2, 5, 0]], "nearest_image_Å": 12.4}, "run_times": ["a rough start in PBEsol or PBEsol+U, an HSE06 relaxation, and the couplings in HSE06 and then in the three other methods, and in PBEsol on a mesh, in VASP (160 atoms): 4,606 s on 16 vCPUs (AMD EPYC)."]}